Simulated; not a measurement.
{"formula": "PdPt2Te4", "space_group": "C2/m", "property": "electric field gradients and quadrupole couplings", "method": {"name": "r²SCAN", "program": "our DFT code", "known_error": "These runs use's own PAW data, which differ from the ground state's."}, "notes": ["The gradients are for atoms at rest. Vzz is the tensor's principal value of largest size. A coupling is the size of eQVzz/h, for the isotope's tabulated quadrupole moment Q (Stone, IAEA, INDC(NDS)-0833, 2021). A site's number counts its element's sites in the structure's order.", "Spin–orbit coupling is left out, which can move the gradients at and beside Pt and Te. In our tests it moved some heavy elements' by next to nothing, and Bi's in Bi₂Se₃ by over half.", "We haven't compared a gradient at Pt with measurement, so the known error doesn't cover it."], "caution": "Some of these results are doubtful; see the notes after them.", "values": {"sites": {"Pd": {"Vzz_1e21_V_per_m2": -4.0, "asymmetry": 0.36, "isotope": "105Pd", "quadrupole_coupling_size_MHz": 63.8, "highest_NQR_line_MHz": 18.7}, "Pt": {"Vzz_1e21_V_per_m2": 4.52, "asymmetry": 0.43, "Vzz_axis": "towards a neighbouring Pd"}, "Te1": {"Vzz_1e21_V_per_m2": 10.2, "asymmetry": 0.39}, "Te2": {"Vzz_1e21_V_per_m2": -11.1, "asymmetry": 0.44}}}, "structure": {"cell": {"a": 13.599, "b": 4.147, "c": 7.017, "beta": 121.31}, "sites": [["Pd", "2a", 0, 0, 0], ["Pt", "4i", 0.2543, 0, 0.2637], ["Te", "4i", 0.1281, 0, 0.4658], ["Te", "4i", 0.3653, 0, 0.0316]], "relaxed_in": "r²SCAN", "starting_structure": "a calculated one from the Alexandria database"}, "ground_state": {"method": "r²SCAN", "program": "our DFT code", "energy_above_hull_meV_per_atom": 78, "magnetic_order": "none"}, "notes_on_the_results": {"notes": ["By Löwdin's projections in our DFT code, Pt's d orbitals hold 8.98 electrons, and dxy + dx²−y² − (dxz + dyz)/2 − dz² is −0.06, with z along the axis of Vzz. These counts move charge from anions to cations, so they compare only between sites with like neighbours, and to about 0.03 electron. A positive imbalance makes Vzz more positive, but uneven p orbitals, which aren't counted, often outweigh it.", "The gradient at Pd and Pt is what is left of large parts that cancel. In our repeats of gradients over 0.3 × 10²¹ V/m² that passed our other checks, our DFT code's and VASP's sizes differed by over a quarter at 3 of 36 sites of Pd.", "At Pd, Te1 and Te2, a coarser mesh of k-points may change the gradient by up to a quarter, or by 0.04 × 10²¹ V/m² where it is small."]}, "run_times": {"this_property": ["Our DFT code, r²SCAN single point with electric field gradients (7 atoms, 2,400 k-points): 69 s on 16 vCPUs (Intel Xeon).", "Our DFT code, r²SCAN single point with electric field gradients on a coarser k-mesh as a check (7 atoms, 1,152 k-points): 2.2 min on 4 vCPUs (Intel Xeon).", "Our DFT code, r²SCAN single point (7 atoms, 560 k-points): 11 s on 16 vCPUs (AMD EPYC).", "Together these used 30 vCPU-minutes."]}}